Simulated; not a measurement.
{"formula": "Y2Ag2Te3Se", "space_group": "Cm", "property": "large polarons", "method": {"name": "r²SCAN+rVV10, by Fröhlich's model and Feynman's solution of it, from the band masses, the Born charges and the vibrations at Γ, with the response to a field in r²SCAN", "program": "dft", "known_error": "In our tests on six simple semiconductors and halides, the electrons' coupling lay within 20% of the value that follows from measurements in five (listed by Devreese, arXiv:cond-mat/0004497) and was half of it in CuCl (whose measured phonon we took from memory), and holes, edges of d or f bands and compounds of Pb, Bi or Po weren't tested."}, "notes": ["Spin–orbit coupling is left out. Where an edge is made of the levels of Te or Se, other than s levels, it can change that carrier's mass severalfold, and the other values change with the mass.", "Masses are in electron masses, at the polar phonons' energy from each band edge, and α is the Fröhlich coupling. The model leaves out short-range forces, which can trap a carrier whatever its α.", "The remaining notes are on the crystal's structure and ground state.", "r²SCAN+rVV10 puts Cu's and Ag's filled d levels too high, so such a compound's gap is typically 0.6 to 1.1 eV too narrow, and can close."], "caution": "Some of these results are doubtful; see the notes after them.", "structure": {"cell": {"a": 9.727, "b": 10.187, "c": 4.517, "beta": 90.65}, "sites": [["Ag", "4b", 0, 0.2469, 0], ["Y", "2a", 0.2513, 0, 0.184], ["Y", "2a", 0.7235, 0, 0.7722], ["Te", "2a", 0.9422, 0, 0.2703], ["Te", "4b", 0.2483, 0.2047, 0.6934], ["Se", "2a", 0.5408, 0, 0.2542]], "relaxed_in": "r²SCAN+rVV10", "starting_structure": "a calculated one from the Open Quantum Materials Database"}, "values": {"electron_frohlich_coupling": 1.16, "electron_polaron_binding_meV": 26, "electron_polaron_mass_m_e": 0.97, "hole_frohlich_coupling": 0.773, "hole_polaron_binding_meV": 17, "hole_polaron_mass_m_e": 0.44, "mean_longitudinal_polar_phonon_meV": 22}, "ground_state": {"method": "r²SCAN+rVV10", "program": "dft", "energy_above_hull_meV_per_atom": 26, "magnetic_order": "none"}, "notes_on_the_results": {"notes": ["ε∞ is 9.41 and ε₀ is 17.7, and 1/ε∞ − 1/ε₀, as a mean over directions, is 0.0496. The longitudinal polar modes that screen most lie between 16 and 26 meV.", "Electrons, at Γ: the conductivity mass is 0.77, and α uses ⟨√m⟩² = 0.87. Summed over the polar modes, α is 1.16, and with a mean phonon of 22 meV the length √(ħ/2mω) is 14.0 Å. The polaron is bound by 26.2 meV, and its mass is 0.97. With the band's anisotropy, the coupling is taken to add to the polaron's mass as α = 1.28 would in a round band. By direction and band, the masses run from about 0.51 to 2.7 or more, so one mass stands for them only roughly.", "Holes, at Γ: the conductivity mass is 0.39, and α uses ⟨√m⟩² = 0.39. Summed over the polar modes, α is 0.77, and with a mean phonon of 22 meV the length √(ħ/2mω) is 21.0 Å. The polaron is bound by 17.4 meV, and its mass is 0.44.", "With so narrow a calculated gap, ε∞ and a light band's mass can be far off, and the polarons' values with them."]}, "run_times": {"this_property": ["r²SCAN+rVV10 finite-difference Γ-point phonons with their ground state (8 atoms, 120 k-points): 3.1 min on 16 vCPUs (Intel Xeon).", "r²SCAN DFPT permittivity and Born charges with their ground state (8 atoms, 120 k-points, further k-points of its own for the field's response): 53 s on 16 vCPUs (AMD EPYC).", "r²SCAN+rVV10 single point with band energies (8 atoms, 120 k-points, bands at 105 k-points): 16 s on 16 vCPUs (Intel Xeon).", "Together these used 68 vCPU-minutes."]}}